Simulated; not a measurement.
{"conductor": "Cu (fcc)", "boundary": "Σ5 (001) twist boundary", "disorientation_deg": 36.9, "guest": "Mg", "series": ["The resistance that guests add to the Σ5 (001) twist boundary of Cu (fcc)", "The resistance that Mg adds to conductors' grain boundaries"], "method": "Landauer transmission at zero bias between two semi-infinite perfect crystals, from plane-wave PAW DFT in our DFT code, in r²SCAN, PBEsol and LAK (the meta-GGA of Lebeda, Aschebrock and Kümmel), all on one structure. The junction's potential comes from a slab of 140 atoms, with about 15 Å or more of each crystal, k-points that span 38 Å or more, a Gaussian smearing of 0.1 eV and no search for lower electronic states. Each crystal's potential comes from a bulk run of its own. The plane waves fade out smoothly around 450 eV in r²SCAN, 360 eV in PBEsol and 570 eV in LAK. The conductance per area, G, is averaged over the electrons' energies at 300 K, with the atoms at rest, and is summed over 1,130 inequivalent k-points in r²SCAN, which the program refined. With G₁ and G₂ the perfect crystals' ballistic conductances, the specific resistance is 1/G − (1/G₁ + 1/G₂)/2, a formula that takes the arriving electrons' directions to be randomised. 1 fΩ m² is 10⁻¹⁵ Ω m². Those sizes and methods are of the cell with 3.13 guests per nm². The clean boundary has the same cutoffs, in its own repeat.", "structure_found_by": "The clean boundary is flat, ordered and at 0 K. 11,328 trials on interatomic potentials, ranked by the learned potential PET-MAD, proposed its forms. r²SCAN relaxed the best in a periodic bicrystal, whose boundaries are about 14 Å apart, and this is the lowest that ended soundly, or the simplest that ties with it. It was then set between two perfect crystals at r²SCAN's lattice, which were held at the offset of that bicrystal's grains, and r²SCAN relaxed the 22 Å between them again, in a slab with about 7 Å or more of each. At 1.56 guests per nm², a learned potential proposed the guest's sites, r²SCAN relaxed 7 of them, and the lowest sound one was taken. Each denser cell starts from that site in a smaller repeat, with no new search, so it needn't be the lowest form at its coverage, and whether it would form wasn't calculated. Every cell was relaxed as a bicrystal with guests at one of its two boundaries, whose grains could part and slide, and then between perfect crystals as the clean one was. The guests are an ordered array, and not a random one. The dilute guest had no moment over 0.1 μB, so no cell has spin.", "tests": "On 15 ordered grain boundaries in 11 conductors, 25 Å of each crystal in the slab changed the resistance by at most 0.5%. Relaxing a region about 10 Å thicker around each of those boundaries changed its resistance by at most 2%. As a second code, SIESTA with TBtrans repeated 200 of our smaller ordered boundaries in PBEsol, on the same structures and by the same formula. Of those, 95 had a guest, and 183 were drawn at random. It gave no result on 2 more. Our DFT code's whole resistance differed from SIESTA's by a median 1.3%, and by at most 20%. In seven null tests, in which the guest was the host's own atom in a shaken supercell, the resistance came within 1.5% of the clean boundary's, and our margin for a real change is twice that. Without the refined run, what the guests add in the main method moved by a median 0.2% of the clean boundary's resistance, and by at most 3%, in 51 cells of 19 cases. A null test at copper's coherent twin was then 3.6% off, so without that run the margin is 7% at a boundary that reflects under a tenth.", "lab_check": "We found no usable measurement of what a known amount of an impurity adds to a boundary's resistance. On elemental metals' clean boundaries this method missed its lab check, as in earlier studies, since real polycrystals resisted up to several times as much.", "the_dilute_site": {"about": "In r²SCAN, PBEsol and RPBE, on r²SCAN's structures, scaled to each method's lattice, at a fixed length and at 0 K. A negative energy favours the boundary over the guest's lowest site in the bulk. In 20 tests, twice the area moved such an energy by about 0.04 eV on average (3 to 6% of the mean size), and by 0.2 eV at most. The lab check above isn't of these energies.", "sort": "in place of Cu", "distance_from_the_boundary's_plane_A": 0.88, "segregation_energy_eV": {"r²SCAN": -0.47, "PBEsol": -0.5, "RPBE": -0.41}}, "by_coverage": [{"guests_per_nm2": 1.56, "guests'_spacing_along_their_rows_and_between_those_A": [8.0, 8.0], "doubts": ["Some of these results are doubtful; see the notes after them."], "results": {"r²SCAN": {"specific_resistance_fOhm_m2": 0.17, "conductance_per_fOhm_m2": 0.9316, "perfect_crystal's_ballistic_conductance_per_fOhm_m2": 1.11, "percent_of_channels_reflected": 15.8, "percent_that_must_reflect_for_want_of_a_channel_at_the_same_wavevector_of_this_cell": 2.0, "program's_estimate_of_the_k_sum's_error_in_the_conductance_percent": 0.2}, "PBEsol": {"specific_resistance_fOhm_m2": 0.171, "conductance_per_fOhm_m2": 0.9328, "perfect_crystal's_ballistic_conductance_per_fOhm_m2": 1.11, "percent_of_channels_reflected": 16.0, "percent_that_must_reflect_for_want_of_a_channel_at_the_same_wavevector_of_this_cell": 2.0, "program's_estimate_of_the_k_sum's_error_in_the_conductance_percent": 0.2}, "LAK": {"specific_resistance_fOhm_m2": 0.168, "conductance_per_fOhm_m2": 0.9314, "perfect_crystal's_ballistic_conductance_per_fOhm_m2": 1.1, "percent_of_channels_reflected": 15.6, "percent_that_must_reflect_for_want_of_a_channel_at_the_same_wavevector_of_this_cell": 2.0, "program's_estimate_of_the_k_sum's_error_in_the_conductance_percent": 0.2}}, "clean_boundary's_specific_resistance_fOhm_m2": {"r²SCAN": 0.158, "PBEsol": 0.16, "LAK": 0.156}, "added_resistance_fOhm_m2": {"r²SCAN": 0.012, "PBEsol": 0.011, "LAK": 0.011}, "added_as_percent_of_the_clean": {"r²SCAN": 7, "PBEsol": 7, "LAK": 7}, "agreement": "All 3 methods with a value have it raise the resistance, by 7%.", "in_r²SCAN": {"guest's_neighbours_within_1.25_times_its_shortest_bonds_A": {"Cu": [2.66, 2.68, 2.68, 2.68, 2.68, 2.68, 2.69, 2.69, 2.69, 2.7, 2.7, 2.7]}, "widening_over_the_clean_boundary_A": 0.07, "grains'_slide_from_the_start_A": 0.05, "largest_change_in_a_distance_under_3.5_A_from_the_start_A": 0.04, "guest's_Bader_charge_e": 1.59}, "notes_on_the_results": {"doubts": ["In r²SCAN and PBEsol and LAK this cell or the clean one lacks the second, refined self-consistent run, so their difference is less sure."]}}, {"guests_per_nm2": 3.13, "guests'_spacing_along_their_rows_and_between_those_A": [5.7, 5.7], "doubts": ["Some of these results are doubtful; see the notes after them."], "results": {"r²SCAN": {"specific_resistance_fOhm_m2": 0.184, "conductance_per_fOhm_m2": 0.9194, "perfect_crystal's_ballistic_conductance_per_fOhm_m2": 1.11, "percent_of_channels_reflected": 16.9, "percent_that_must_reflect_for_want_of_a_channel_at_the_same_wavevector_of_this_cell": 5.0, "program's_estimate_of_the_k_sum's_error_in_the_conductance_percent": 0.3}, "PBEsol": {"specific_resistance_fOhm_m2": 0.185, "conductance_per_fOhm_m2": 0.9211, "perfect_crystal's_ballistic_conductance_per_fOhm_m2": 1.11, "percent_of_channels_reflected": 17.1, "percent_that_must_reflect_for_want_of_a_channel_at_the_same_wavevector_of_this_cell": 5.0, "program's_estimate_of_the_k_sum's_error_in_the_conductance_percent": 0.3}, "LAK": {"specific_resistance_fOhm_m2": 0.182, "conductance_per_fOhm_m2": 0.9193, "perfect_crystal's_ballistic_conductance_per_fOhm_m2": 1.1, "percent_of_channels_reflected": 16.7, "percent_that_must_reflect_for_want_of_a_channel_at_the_same_wavevector_of_this_cell": 5.0, "program's_estimate_of_the_k_sum's_error_in_the_conductance_percent": 0.3}}, "clean_boundary's_specific_resistance_fOhm_m2": {"r²SCAN": 0.158, "PBEsol": 0.16, "LAK": 0.156}, "added_resistance_fOhm_m2": {"r²SCAN": 0.026, "PBEsol": 0.025, "LAK": 0.026}, "added_as_percent_of_the_clean": {"r²SCAN": 17, "PBEsol": 16, "LAK": 17}, "agreement": "All 3 methods with a value have it raise the resistance, by 16% to 17%.", "in_r²SCAN": {"guest's_neighbours_within_1.25_times_its_shortest_bonds_A": {"Cu": [2.69, 2.69, 2.69, 2.69, 2.69, 2.69, 2.69, 2.69, 2.73, 2.73, 2.73, 2.73]}, "widening_over_the_clean_boundary_A": 0.14, "grains'_slide_from_the_start_A": 0.01, "largest_change_in_a_distance_under_3.5_A_from_the_start_A": 0.14, "guest's_Bader_charge_e": 1.59}, "notes_on_the_results": {"doubts": ["In r²SCAN and PBEsol and LAK this cell or the clean one lacks the second, refined self-consistent run, so their difference is less sure."]}}], "the_boundary": {"about": "In r²SCAN, for the clean boundary in the periodic bicrystal. A bond joins atoms within 3.05 Å. An atom is disturbed if its neighbours lie, as a root mean square, over a tenth of the shortest bond from their places in either grain.", "lattice_constants_A": [3.576, 3.576, 3.576], "energy_J_m2": 0.824, "excess_volume_A3_per_A2": 0.3, "repeat's_area_A2": 32.0, "the_boundary's_plane_is": "no mirror or glide plane", "disturbed_atoms_per_nm2": 31.3, "net_bonds_missing_per_nm2": 25.0, "shortest_distances_A": {"bicrystal": {"Cu–Cu": 2.35}, "bulk": {"Cu–Cu": 2.53}}}, "structure_at_3.13_guests_per_nm2": {"guest's_place_among_the_atoms_between_counted_from_0": 30, "repeat_in_the_plane_A": [[5.6536, 0.0, 0.0], [0.0, 5.6536, 0.0]], "lower_crystal": {"fills_the_heights_below_A": 2.842, "vectors_A": [[-1.1307, 2.2614, 0.0], [-2.2614, -1.1307, 0.0], [1.6961, -0.5654, 1.7878]], "atoms_A": [["Cu", 3.684, 5.374, 5.524]]}, "atoms_between_A": [["Cu", 1.988, 0.285, 3.739], ["Cu", 5.38, 4.808, 3.738], ["Cu", 3.119, 3.678, 3.739], ["Cu", 0.857, 2.547, 3.739], ["Cu", 4.25, 1.416, 3.739], ["Cu", 3.685, 5.373, 5.531], ["Cu", 1.422, 4.245, 5.531], ["Cu", 4.816, 3.113, 5.531], ["Cu", 2.554, 1.982, 5.528], ["Cu", 0.291, 0.85, 5.531], ["Cu", 1.988, 0.287, 7.318], ["Cu", 4.25, 1.416, 7.318], ["Cu", 0.859, 2.548, 7.318], ["Cu", 3.12, 3.678, 7.318], ["Cu", 5.381, 4.809, 7.327], ["Cu", 2.555, 1.982, 9.098], ["Cu", 3.68, 5.372, 9.11], ["Cu", 1.429, 4.246, 9.11], ["Cu", 4.819, 3.108, 9.11], ["Cu", 0.291, 0.857, 9.11], ["Cu", 5.381, 4.81, 10.878], ["Cu", 3.118, 3.655, 10.902], ["Cu", 0.883, 2.545, 10.902], ["Cu", 1.992, 0.31, 10.903], ["Cu", 4.227, 1.419, 10.903], ["Cu", 1.429, 4.277, 12.646], ["Cu", 4.851, 3.111, 12.647], ["Cu", 0.26, 0.858, 12.648], ["Cu", 3.681, 5.34, 12.65], ["Cu", 2.558, 1.983, 12.87], ["Mg", 5.389, 4.813, 14.661], ["Cu", 2.204, 3.665, 14.839], ["Cu", 0.888, 1.626, 14.841], ["Cu", 4.24, 2.349, 14.843], ["Cu", 2.927, 0.313, 14.845], ["Cu", 0.304, 3.126, 16.68], ["Cu", 1.426, 5.381, 16.68], ["Cu", 4.825, 0.85, 16.681], ["Cu", 3.702, 4.249, 16.68], ["Cu", 2.564, 1.989, 16.704], ["Cu", 5.391, 4.815, 18.472], ["Cu", 3.135, 0.29, 18.479], ["Cu", 4.263, 2.559, 18.479], ["Cu", 0.866, 1.419, 18.479], ["Cu", 1.994, 3.687, 18.479], ["Cu", 2.565, 1.989, 20.259], ["Cu", 3.696, 4.252, 20.266], ["Cu", 1.434, 5.379, 20.266], ["Cu", 4.828, 0.858, 20.266], ["Cu", 0.302, 3.12, 20.267], ["Cu", 4.26, 2.553, 22.054], ["Cu", 3.129, 0.295, 22.054], ["Cu", 2.001, 3.684, 22.054], ["Cu", 0.871, 1.425, 22.054], ["Cu", 5.392, 4.816, 22.054], ["Cu", 0.304, 3.12, 23.845], ["Cu", 4.827, 0.859, 23.845], ["Cu", 3.696, 4.252, 23.845], ["Cu", 2.566, 1.99, 23.847], ["Cu", 1.435, 5.382, 23.845]], "upper_crystal": {"fills_the_heights_above_A": 24.742, "vectors_A": [[-2.2614, 1.1307, 0.0], [-1.1307, -2.2614, 0.0], [1.6961, 0.5654, 1.7878]], "atoms_A": [["Cu", 2.566, 1.99, 20.272]]}}, "run_times": ["r²SCAN relaxation between two leads, in our DFT code (100 atoms): 19 s on one H200.", "r²SCAN relaxation of a bicrystal and its third vector, in our DFT code, 2 runs (150 atoms): 115 to 343 s each on 32 vCPUs (AMD EPYC).", "r²SCAN relaxation between two leads, in our DFT code, 2 runs (100 to 190 atoms): 225 to 404 s each on 32 vCPUs (AMD EPYC, Intel Xeon).", "r²SCAN transmission in our DFT code, 2 runs (140 to 270 atoms): 156 to 545 s each on one H100.", "PBEsol transmission in our DFT code, 2 runs (140 to 270 atoms): 119 to 389 s each on one H100.", "LAK transmission in our DFT code, 2 runs (140 to 270 atoms): 288 to 1,595 s each on one H100.", "r²SCAN transmission in our DFT code (140 atoms): 1,951 s on 32 vCPUs (Intel Xeon).", "PBEsol transmission in our DFT code (140 atoms): 2,868 s on 32 vCPUs (Intel Xeon).", "LAK transmission in our DFT code (140 atoms): 1,761 s on 32 vCPUs (AMD EPYC).", "r²SCAN relaxation of a bicrystal and its third vector, in our DFT code, 2 runs (75 atoms): 81 to 157 s each on 16 vCPUs (AMD EPYC, AMD EPYC 9755)."]}